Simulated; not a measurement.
{"formula": "Rb3K2PuO6", "space_group": "C2/m", "property": "electric field gradients and quadrupole couplings", "method": {"name": "r²SCAN+U (U = 1 eV on Pu)", "program": "dft", "known_error": "In our tests on 74 crystals, none a known magnet or with a U, 83 quadrupole couplings lay typically 10% from the measured ones, but small ones can be far off, and in four salts with nearly degenerate d orbitals Fe's Mössbauer splittings were mostly 1.6 to 3 times too large."}, "notes": ["The gradients are for atoms at rest. Vzz is the tensor's principal value of largest size. A coupling is the size of eQVzz/h, for the isotope's tabulated quadrupole moment Q (Stone, IAEA, INDC(NDS)-0833, 2021). A site's number counts its element's sites in the structure's order.", "Spin–orbit coupling is left out, which can move the gradients at and beside Pu. In our tests it moved some heavy elements' by next to nothing, and Bi's in Bi₂Se₃ by over half.", "The gradients are those of the magnetic state, whose order, uneven filling of the orbitals or slight distortion can give a site a gradient or an asymmetry that the structure's symmetry forbids. Where it makes a site's atoms differ, the largest is given. An NQR line leaves out the hyperfine field of that order, which would split it.", "The remaining notes are on the crystal's structure and ground state.", "With spin–orbit coupling a gap in r²SCAN+U is usually too narrow, so it needn't be nearer the real one than the gap without.", "r²SCAN+U can choose the wrong magnetic order, or give one to a crystal that really has none."], "caution": "The crystal's structure or ground state is in some doubt; see the notes after the results.", "structure": {"cell": {"a": 6.552, "b": 11.216, "c": 6.583, "beta": 109.21}, "sites": [["Rb", "2a", 0, 0, 0], ["Rb", "4g", 0, 0.3256, 0], ["K", "4h", 0, 0.1656, 0.5], ["Pu", "2d", 0, 0.5, 0.5], ["O", "4i", 0.3133, 0, 0.6912], ["O", "8j", 0.1896, 0.3725, 0.6879]], "relaxed_in": "r²SCAN+U (U = 1 eV on Pu)", "starting_structure": "a calculated one from the Alexandria database"}, "values": {"sites": {"Rb1": {"Vzz_1e21_V_per_m2": -16.1, "asymmetry": 0.27, "isotope": "87Rb", "quadrupole_coupling_size_MHz": 51.9, "highest_NQR_line_MHz": 26.3}, "Rb2": {"Vzz_1e21_V_per_m2": -9.34, "asymmetry": 0.37, "isotope": "87Rb", "quadrupole_coupling_size_MHz": 30.1, "highest_NQR_line_MHz": 15.4}, "K": {"Vzz_1e21_V_per_m2": 3.92, "asymmetry": 0.08, "Vzz_axis": "at 65° to its shortest bond (to O)", "isotope": "39K", "quadrupole_coupling_size_MHz": 5.72, "highest_NQR_line_MHz": 2.86}, "Pu": {"Vzz_1e21_V_per_m2": null}, "O1": {"Vzz_1e21_V_per_m2": 5.55, "asymmetry": 0.04, "isotope": "17O", "quadrupole_coupling_size_MHz": 3.44, "highest_NQR_line_MHz": 1.03}, "O2": {"Vzz_1e21_V_per_m2": 5.55, "asymmetry": 0.02, "isotope": "17O", "quadrupole_coupling_size_MHz": 3.44, "highest_NQR_line_MHz": 1.03}}}, "ground_state": {"method": "r²SCAN+U", "program": "dft", "energy_above_hull_meV_per_atom": 0, "magnetic_order": "ferromagnetic", "kind_of_order_is_decided_in_this_method": false}, "notes_on_the_results": {"notes": ["In 10²¹ V/m², Vzz comes out as −3.52 (asymmetry 0.44) at Pu. That isn't given as a value, since the f shell may be partly filled, and this calculation can't be relied on for which of its orbitals are filled.", "The remaining notes are on the crystal's structure and ground state.", "The ground state's moments on plutonium are the spins alone, without the orbital moments that spin–orbit coupling brings. The real moments on plutonium, and their order, may be quite different, or they may vanish.", "The magnetic order is undecided, since the lowest states are too close to rank with confidence.", "The electrons with a U may settle in several states, and this is the lowest that a search found in this cell."]}, "run_times": {"this_property": ["r²SCAN+U single point with electric field gradients (12 atoms, 192 k-points, spin-polarised): 25 s on 16 vCPUs (Intel Xeon)."]}}